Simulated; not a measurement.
{"title": "The binding of Mn–H pairs in fcc-Co", "host": {"structure": "face-centred cubic", "space_group": "Fm-3m (225)", "sites_in_the_supercell": 108, "its_shortest_side_Å": 10.5}, "method": "Plane-wave PAW DFT in VASP 6.6.1, at 0 K and with no zero-point energy, in one periodic supercell of the ideal crystal. The learned potential PET-MAD proposed starts, and r²SCAN relaxed them. PBEsol and RPBE are single points on those structures, scaled to each one's own volume, and might themselves prefer others. All three share r²SCAN's corrections for a denser k-mesh and for elastic images. Relaxations were at a fixed lattice, at 420 eV on a 2×2×2 shifted mesh. The pairs' began shaken, and any symmetry that they nearly ended with was then made exact. The guests' values are from final single points at 500 eV, on a 4×4×4 shifted mesh, with Gaussian smearing of 0.2 eV extrapolated to none. The denser mesh is 6×6×6 shifted, with r²SCAN's density held, so VASP warns of its stress and forces, which aren't used. The potential relaxed 33 placings of the pair, and r²SCAN 4 of those: the nearest few, and the potential's lowest. So a lower form, or a bound one further apart, can have been missed. Of the forms that the potential's lowest led to, 1 lay over 0.12 eV above r²SCAN's lowest at the relaxations' settings, and went no further. Sites are compared without the correction for images, with a replaced atom going to the bulk. The host is ferromagnetic, and a negative moment is opposed to it. Alone, Mn started with a moment each way. In a pair, each moment started the way that was lower alone.", "definitions": "A binding energy is the total energy of the two lone guests' cells, less that of the pair's cell and the perfect one, so it's positive where they attract. It's corrected for each cell's elastic energy with its periodic images, by point dipoles in an anisotropic continuum, from r²SCAN's stresses and stiffness in all three methods. Each guest is on the site that r²SCAN found lowest for it alone, of those listed as tried, and may shift in a pair. Only the lowest place of each sort is given, and another, such as a second kind of void, can lie within 0.03 eV. The host lacks only the atoms that the guests replace. No further vacancy, antisite or third guest takes part, and nothing precipitates, though any of those may lie far lower. Spins are collinear, with no spin–orbit coupling. A relaxation volume is that by which the free crystal would swell, and a moment is that in the atom's own sphere. A guest's neighbours are the host's atoms up to 0.35 Å beyond its nearest. A lone guest's offset of under 0.1 Å from its site may only be left from a shaken start.", "lab_check": "Pairs of a substitutional and an interstitial guest missed our mark against measurements. For O with Ti, V and Ta in Nb, r²SCAN binds too weakly by 0.19, 0.14 and 0.24 eV (27, 25 and 80%), so its mean error is 37% of their mean binding, where the mark was 30%. The signs and the order are right. Those measurements (Lauf and Altstetter, Acta Metall. 27, 1979) rest on a model of trapping in alloys of a few per cent. No other host, and no interstitial but O, was checked.", "known_errors": "The cell's size is probably the largest error. Going from 108 to 256 atoms moved r²SCAN's binding energy of the closest pair by 0.004 eV (2%) for Al–Al in Cu and 0.005 (10%) for Cu–Cu in Al, but by 0.08 (48%) for Ti–O in Al, whose greatest fell by 0.06 (60%). So one of under about 0.1 eV may be the cell's, even where the methods agree. Relaxing at the coarser settings can leave 0.02 eV, which is 20% of a weak binding of 0.1 eV. In five cases, denser meshes moved r²SCAN's by up to 0.024 eV (at most 14% of a case's largest), and the other two methods', with the shared correction, by up to 0.04 (at most 42%). In two, a higher cutoff with harder datasets moved them by up to 0.008 eV (5%). Those tests moved a lone guest's relaxation volume by up to 1.3 Å³ (20%). A harder search with the same potential, from another seed, found no lower pair in 6 of 6 cases. All these tests were in Al or Cu, but for one of the self-consistent mesh in Mo. Halving the smearing moves a binding energy by 0.005 eV on average (5% of a weak one), and by up to 0.025. No second code has repeated these values.", "host's_volume_per_atom_Å³": {"r²SCAN": 10.84, "PBEsol": 10.37, "RPBE": 11.2}, "lone_guests_in_r²SCAN": {"Mn": {"site": "in place of Co", "neighbours_Å": "12 Co at 2.53", "off_its_site_Å": 0.0, "Bader_charge": 0.49, "moment_μB": 3.44, "relaxation_volume_Å³": 2.7, "principal_elastic_dipoles_eV": [3.6, 3.6, 3.6]}, "H": {"site": "between the sites", "other_sites_tried_eV_above_it": {"off-centre in a vacancy of Co": 1.38}, "neighbours_Å": "6 Co at 1.80", "Bader_charge": -0.33, "moment_μB": -0.02, "relaxation_volume_Å³": 2.3, "principal_elastic_dipoles_eV": [3.0, 3.0, 3.0]}}, "pairs": [{"distance_Å": 1.84, "binding_energy_eV": {"r²SCAN": 0.095, "PBEsol": 0.064, "RPBE": 0.063}, "of_which_the_corrections_eV": {"for_images": 0.003, "to_the_densest_mesh": -0.001}, "r²SCAN": {"shared_neighbours": 4, "change_in_relaxation_volume_Å³": -0.1, "host's_largest_move_Å": 0.06, "Mn": {"neighbours_Å": "4 Co at 2.50, 4 Co at 2.53, 4 Co at 2.58", "off_its_site_Å": 0.05, "Bader_charge": 0.52, "moment_μB": 3.38}, "H": {"neighbours_Å": "1 Co at 1.77, 4 Co at 1.82", "Bader_charge": -0.36, "moment_μB": -0.02}}}, {"distance_Å": 3.05, "binding_energy_eV": {"r²SCAN": 0.01, "PBEsol": 0.012, "RPBE": 0.012}, "of_which_the_corrections_eV": {"for_images": 0.003, "to_the_densest_mesh": -0.001}, "r²SCAN": {"shared_neighbours": 3, "change_in_relaxation_volume_Å³": -0.1, "host's_largest_move_Å": 0.06, "Mn": {"neighbours_Å": "3 Co at 2.52, 9 Co at 2.53", "off_its_site_Å": 0.01, "Bader_charge": 0.5, "moment_μB": 3.46}, "H": {"neighbours_Å": "6 Co at 1.80", "Bader_charge": -0.33, "moment_μB": -0.02}}}, {"distance_Å": 3.95, "binding_energy_eV": {"r²SCAN": 0.01, "PBEsol": -0.003, "RPBE": -0.003}, "of_which_the_corrections_eV": {"for_images": 0.003, "to_the_densest_mesh": 0.0}, "r²SCAN": {"shared_neighbours": 1, "change_in_relaxation_volume_Å³": 0.0, "host's_largest_move_Å": 0.05, "Mn": {"neighbours_Å": "1 Co at 2.50, 6 Co at 2.52, 5 Co at 2.53", "off_its_site_Å": 0.01, "Bader_charge": 0.49, "moment_μB": 3.43}, "H": {"neighbours_Å": "1 Co at 1.78, 5 Co at 1.80", "Bader_charge": -0.33, "moment_μB": -0.02}}}], "greatest_binding_energy_of_these_eV": {"r²SCAN": 0.095, "PBEsol": 0.064, "RPBE": 0.063}, "the_methods'_agreement": {"the_closest_form": "attracts in r²SCAN, PBEsol and RPBE", "each_method's_lowest_form": "attracts in r²SCAN, PBEsol and RPBE", "methods_that_prefer_another_form_than_r²SCAN's_by_over_0.02_eV": "none"}, "pairing_constant": {"about": "The number of pairs over the product of the lone guests' numbers, all three counted per host atom, in a dilute solution at equilibrium. It's summed over the listed forms that bind, each by its number of orientations, and has no vibrational or magnetic entropy, so it's good only to an order of magnitude at best. It's less sure where a lone guest rattles on its site, as F does in Cu, whose 24 orientations could as well count as one. The guests may not move fast enough to reach it.", "log10_at_100_°C": {"r²SCAN": 2.2, "PBEsol": 1.7, "RPBE": 1.7}, "log10_at_400_°C": {"r²SCAN": 1.8, "PBEsol": 1.4, "RPBE": 1.4}}, "atoms_near_r²SCAN's_lowest_pair_Å": "Mn 0.00 0.00 0.00; H 0.00 0.00 1.84; Co 0.00 0.00 3.61; Co -1.82 0.00 1.83; Co 0.00 1.82 1.83; Co 1.82 0.00 1.83; Co 0.00 -1.82 1.83; Co -1.79 0.00 -1.74; Co 0.00 1.79 -1.74; Co 1.79 0.00 -1.74; Co 0.00 -1.79 -1.74; Co -1.79 1.79 0.05; Co 1.79 1.79 0.05; Co -1.79 -1.79 0.05; Co 1.79 -1.79 0.05; Co -1.77 1.77 3.57; Co 1.77 1.77 3.57; Co -1.77 -1.77 3.57; Co 1.77 -1.77 3.57", "doubts": ["r²SCAN overstates cobalt's moment, which may shift these energies. In this host it often binds close pairs with C or N far more strongly than the other two methods, by enough to change the sign."], "run_times": ["a reference's energy against its size, by r²SCAN in VASP (1 atoms): 170 s on 32 vCPUs (AMD EPYC).", "a reference's energy against its size, by PBEsol in VASP (1 atoms): 71 s on 32 vCPUs (AMD EPYC).", "a reference's energy against its size, by RPBE in VASP (1 atoms): 87 s on 32 vCPUs (AMD EPYC).", "a relaxation by r²SCAN at the quick settings, in VASP, 12 runs (108 to 109 atoms): 1,500 to 8,655 s each on 32 vCPUs (AMD EPYC, Intel Xeon).", "the strained host, for its stiffness, by r²SCAN in VASP, 6 runs (1 atoms): 1,172 to 3,256 s each on 32 vCPUs (AMD EPYC).", "tests of the perfect cell for a distortion and a moment, by r²SCAN in VASP (108 atoms): 7,159 s on 32 vCPUs (AMD EPYC).", "a single point by r²SCAN at the final settings, and on a denser mesh with its density held, in VASP, 9 runs (108 to 109 atoms): 2,373 to 41,432 s each on 32 vCPUs (AMD EPYC, Intel Xeon).", "a search with the learned potential PET-MAD, 6 runs: 38 to 181 s each on 8 vCPUs (AMD EPYC, Intel Xeon).", "a single point by PBEsol at the final settings, in VASP, 6 runs (108 to 109 atoms): 699 to 4,500 s each on 32 vCPUs (AMD EPYC).", "a single point by RPBE at the final settings, in VASP, 6 runs (108 to 109 atoms): 749 to 12,560 s each on 32 vCPUs (AMD EPYC, Intel Xeon)."]}